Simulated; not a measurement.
{"formula": "LaPdBi2", "space_group": "I4/mmm", "property": "relaxed structure and formation energy", "method": {"name": "r²SCAN+rVV10", "program": "our DFT code"}, "notes": ["A learned potential took the relaxation's first steps, and DFT finished it. No distortion of lower symmetry was looked for, except any that an order of spins or orbitals brings, so the crystal may be unstable against one.", "The values with spin–orbit coupling rest on a further run, with no atom moved. All the others leave it out. In our tests on six compounds, our DFT code and VASP differed by 0.01 eV per atom on average in the coupling's effect on the formation energy.", "The hull is built from a list of measured and predicted phases of these elements, in the same method. Most of those were relaxed by a learned potential and then loosely by DFT, which in a few left the potential's cell as it was.", "In our tests the cohesive energies of 22 transition metals missed by 0.4 eV per atom on average, and a compound carries its elements' errors in proportion.", "Without spin–orbit coupling, which lowers free atoms of Tl, Pb, Bi and Po, the cohesive energy is too high.", "The states at the Fermi level are averaged over about 0.1 eV.", "A label such as Bi1 counts that element's sites, in the structure's order.", "The formation energy is relative to double hcp La, fcc Pd (ferromagnetic in r²SCAN+rVV10, unlike the real metal; the moments lower that metal by about 10 meV per Pd atom) and rhombohedral Bi."], "values": {"formation_energy_eV_per_atom": -0.813, "energy_above_hull_meV_per_atom": 12, "cohesive_energy_eV_per_atom": 4.25, "band_gap_eV": 0.0, "states_at_fermi_level_per_eV_per_atom": 0.58, "unenhanced_sommerfeld_coefficient_mJ_per_K2_per_mol_of_atoms": 1.36, "density_g_per_cm3": 10.2, "volume_Å3_per_atom": 27.01, "magnetic_order": "none", "formation_energy_with_spin_orbit_eV_per_atom": -0.801, "band_gap_with_spin_orbit_eV": 0.0, "states_at_fermi_level_with_spin_orbit_per_eV_per_atom": 0.5, "dimensions_of_bonding": 3, "is_polar": false, "nearest_neighbours_Å": {"Pd–Bi": 2.79, "Bi–Bi": 3.32, "La–Pd": 3.33}, "neighbours": {"La": "4 Pd at 3.33 Å and 8 Bi (4 at 3.43 and 4 at 3.46 Å) [1 more Bi at 3.87 Å]", "Pd": "4 Bi at 2.79 Å, 4 Pd at 3.32 Å and 4 La at 3.33 Å", "Bi1": "4 Bi at 3.32 Å and 4 La at 3.46 Å", "Bi2": "4 Pd at 2.79 Å and 4 La at 3.43 Å [1 more La at 3.87 Å]"}, "lowest_mixture_of_other_formulas": [{"formula": "LaPdBi", "space_group": "F-43m", "share_of_atoms": 0.5, "formation_energy_eV_per_atom": -1.094, "structure_is_from": "the Materials Project"}, {"formula": "LaBi2", "space_group": "C2/m", "share_of_atoms": 0.25, "formation_energy_eV_per_atom": -0.887, "structure_is_from": "our own calculations"}, {"formula": "PdBi2", "space_group": "Fm-3m", "share_of_atoms": 0.25, "formation_energy_eV_per_atom": -0.222, "structure_is_from": "Alexandria"}], "energy_above_that_mixture_meV_per_atom": 12}, "structure": {"cell": {"a": 4.693, "c": 19.616}, "sites": [["La", "4e", 0, 0, 0.1296], ["Pd", "4d", 0, 0.5, 0.25], ["Bi", "4c", 0, 0.5, 0], ["Bi", "4e", 0, 0, 0.3268]], "relaxed_in": "r²SCAN+rVV10", "before_relaxation": {"source": "a calculated one from the Alexandria database", "space_group": "I4/mmm", "cell": {"a": 4.765, "c": 19.41}, "sites": [["La", "4e", 0, 0, 0.1305], ["Pd", "4d", 0, 0.5, 0.25], ["Bi", "4c", 0, 0.5, 0], ["Bi", "4e", 0, 0, 0.3301]]}}, "notes_on_the_results": {"notes": ["Another structure of this formula, one built by analogy in space group P4/nmm, lies 7 meV per atom below the crystal. That structure has a formation energy of −0.820 eV per atom and 27.1 Å³ per atom, and is listed with 8 atoms in its primitive cell. On its own mesh of k-points, that structure's gap is zero in r²SCAN+rVV10.", "The PdBi₂ in the mixture lies 8 meV per atom below a measured form, which is in space group C2/m (COD 9012855).", "No lower state came from starting with parallel or opposed spins."], "on_the_method": {"known_error": "On compounds with a large volume per atom in our tests, it missed measured formation enthalpies by 0.06 eV per atom and volumes by 1.7% on average. Its competing phases and elements may have used any of our builds. Put on one zero, their energies agreed within 0.13 meV per atom in nine of ten, but about one magnetic run in fifty ended in another state."}}, "run_times": {"relaxation_and_ground_state": ["The learned potential PET-MAD, first guess at the structure, which DFT may not use (8 atoms): 12 s on 4 vCPUs (AMD EPYC).", "Our DFT code, r²SCAN+rVV10 single point, 8 runs (8 atoms): from 8 s (144 k-points, light settings) to 20 s (512 k-points) on 4 vCPUs (Intel Xeon), summing to 1.7 min.", "Our DFT code, r²SCAN+rVV10 single point, 3 runs (16 atoms, spin-polarised, light settings): from 9 s to 18 s (both of those: 72 k-points) on 16 vCPUs, summing to 39 s.", "Our DFT code, r²SCAN+rVV10 relaxation (8 atoms, 243 k-points, 4 steps): 8 s on 16 vCPUs (AMD EPYC).", "Our DFT code, r²SCAN+rVV10 single point with band energies (8 atoms, 243 k-points, bands at 127 k-points): 9 s on 16 vCPUs (AMD EPYC).", "Our DFT code, r²SCAN+rVV10 single point with density of states (8 atoms, 147 k-points, 1,176-point k-mesh for the density of states): 10 s on 16 vCPUs (AMD EPYC).", "Our DFT code, r²SCAN+rVV10+SOC single point with density of states (8 atoms, 147 k-points, 1,176-point k-mesh for the density of states): 21 s on 16 vCPUs (AMD EPYC).", "Together these used 31 vCPU-minutes."]}}